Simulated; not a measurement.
{"formula": "Rb2MoF6", "space_group": "P-3m1", "property": "orbital make-up of the electronic states", "method": {"name": "r²SCAN+U (U = 2.7 eV on Mo), with Löwdin's projections of the states", "program": "our DFT code", "known_error": "In our tests on eleven compounds of Cr to Ni, VASP's U, which acts on other orbitals than our DFT code's, gave the d states 1 to 9 points more of the valence edge, in one made the lowest empty state another band's, and moved the d states' centre up by up to 0.4 eV and the anion's p down by up to 0.6 in the five where those were compared, while another choice of orbitals often changes a share by 10 to 60% of itself."}, "notes": ["Our DFT code projects the states on free atoms' orbitals, made orthogonal by Löwdin's method, and our own script averages over energy, so counts and shares are approximate.", "A shell's centre is the mean energy of the middle 80% of its filled states, over all its element's atoms, and its marks are the means around their 10% and 90% points. Its count includes its share of the bonds, so a formally empty shell has one too.", "What a shell has below the lowest energy that is counted, as in the 2s bands of N, O and F, is left out, so its count can be short.", "Energies are from the valence-band top, and states are counted down to −12 eV, or −17 for Rb 4p. A shell may have gaps between its marks, so its centre is a mean and needn't be a level. Weight in a distant band can pull a mark far out, and the centre too.", "The U lowers the filled states of the shell that it acts on and raises the empty ones, so these figures depend on its size.", "The shares of the highest filled and the lowest empty state are means over any states that are degenerate with them. Those within 0.3 eV can differ, since a flatter band nearby can outweigh that state.", "The rest of the states lies in shells that aren't named, such as most elements' outer s, or in no orbital, as between the atoms. Most metals' empty p shells aren't projected on, so their neighbours' counts and shares take in part of that weight.", "These states are calculated without spin–orbit coupling, which would split Rb 4p.", "The remaining notes are on the crystal's structure and ground state.", "The gap in r²SCAN+U may be too narrow, but a U on Mo or W can also open a gap in a crystal that is really a metal.", "r²SCAN+U can choose the wrong magnetic order, or give one to a crystal that really has none."], "caution": "The crystal's structure or ground state is in some doubt; see the notes after the results.", "structure": {"cell": {"a": 5.993, "c": 4.808}, "sites": [["Rb", "2d", "1/3", "2/3", 0.2972], ["Mo", "1a", 0, 0, 0], ["F", "6i", 0.1569, 0.8431, 0.7704]], "relaxed_in": "r²SCAN+U (U = 2.7 eV on Mo)", "starting_structure": "a calculated one, made by putting other elements into a structure from the Materials Project or the Crystallography Open Database and relaxing it with the learned potential PET-OMat"}, "values": {"filled_shells": {"Rb 4p": {"electrons_per_atom": 6.0, "centre_eV": -9.25, "lower_mark_eV": -9.4, "upper_mark_eV": -8.9}, "Mo 4d": {"electrons_per_atom": 3.4, "centre_eV": -3.9, "lower_mark_eV": -6.0, "upper_mark_eV": -0.1}, "F 2p": {"electrons_per_atom": 5.6, "centre_eV": -4.09, "lower_mark_eV": -5.7, "upper_mark_eV": -3.2}}, "shares_within_0.3_eV_of_the_valence_band_top_percent": {"Mo 4d": 58, "F 2p": 39, "the rest": 3}, "shares_within_0.3_eV_of_the_conduction_band_bottom_percent": {"Mo 4d": 75, "F 2p": 21, "the rest": 4}, "shares_of_the_highest_filled_state_percent": {"Mo 4d": 57, "F 2p": 41, "the rest": 2}, "shares_of_the_lowest_empty_state_percent": {"Mo 4d": 74, "F 2p": 21, "the rest": 6}, "other_spins_edge_below_the_valence_band_top_eV": 2.99, "other_spins_edge_above_the_conduction_band_bottom_eV": 1.04, "top_and_bottom_have_opposite_spins": false}, "ground_state": {"method": "r²SCAN+U", "program": "our DFT code", "energy_above_hull_meV_per_atom": 0, "magnetic_order": "ferromagnetic", "kind_of_order_is_decided_in_this_method": false}, "notes_on_the_results": {"notes": ["The highest energy at which Rb 4p holds most of the states is −9.05 eV, and the next band begins 2.80 eV above that.", "The remaining notes are on the crystal's structure and ground state.", "The magnetic order is undecided, since the lowest states are too close to rank with confidence.", "The gap depends on the order: in r²SCAN+U and on the same k-points, another state, with opposed spins and no net moment, has a gap that is 0.14 eV wider.", "The electrons with a U may settle in several states, and this is the lowest that a search found in this cell."]}, "run_times": {"this_property": ["Our DFT code, r²SCAN+U single point with density of states (9 atoms, 5×5×5 k-mesh, 1,452-point k-mesh for the density of states, spin-polarised): 21 s on 16 vCPUs (Intel Xeon)."]}}